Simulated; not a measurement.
{"formula": "SrBPO5", "space_group": "P3_121", "property": "refractive index and optical absorption", "method": {"name": "r²SCAN by independent particles, moved to HSE06's gap, without excitons, local fields, phonons or spin–orbit coupling", "program": "dft", "known_error": "In our tests on 54 crystals with direct gaps over 1.2 eV, it missed the refractive index measured below the gap by 3% on average, while Abbe numbers were about a quarter too high, and absorption near the edge was often only half the measured."}, "notes": ["The onsets share the error of HSE06's gap. In our tests on 19 crystals other than halides to which it gave over 6 eV, HSE06 missed the measured gap, mostly an edge of absorption, by 0.65 eV on average, and was usually too narrow.", "The remaining notes are on the crystal's structure and ground state.", "The gap in r²SCAN is typically 20 to 30% too narrow, by our tests."], "values": {"refractive_index_at_long_wavelengths": 1.64, "electronic_permittivity": 2.67, "refractive_index_at_589_nm": 1.65, "refractive_index_at_589_nm_by_polarisation": {"across c": 1.64, "along c": 1.66}, "birefringence_at_long_wavelengths": 0.015, "birefringence_at_589_nm": 0.015, "abbe_number": 89, "onset_of_direct_absorption_at_1_per_μm_eV": 8.77, "onset_above_band_gap_eV": 1.34, "onset_of_direct_absorption_at_10_per_μm_eV": 9.39, "direct_absorption_at_589_nm_per_μm": 0, "efficiency_of_an_ideal_solar_cell_0.5_μm_thick_by_direct_absorption_percent": 0.0}, "structure": {"cell": {"a": 6.864, "c": 6.823}, "sites": [["Sr", "3a", 0.3936, 0, "1/3"], ["B", "3a", 0.9013, 0, "1/3"], ["P", "3b", 0.4048, 0, "5/6"], ["O", "3b", 0.9558, 0, "5/6"], ["O", "6c", 0.1382, 0.5869, 0.3118], ["O", "6c", 0.1499, 0.3373, 0.0387]], "relaxed_in": "r²SCAN", "starting_structure": "a measured one from the Crystallography Open Database"}, "ground_state": {"method": "r²SCAN", "program": "dft", "energy_above_hull_meV_per_atom": 0, "magnetic_order": "none"}, "notes_on_the_results": {"notes": ["Every transition is moved up by 1.15 eV, which makes the least direct gap 7.43 eV, as in HSE06. That is also its band gap.", "The transition across r²SCAN's least direct gap, at Γ, is weak: its Kane energy 2|p|²/m is 0.02 eV, as a mean over polarisations (0.00 across c and 0.05 along c). The first transition at that point whose mean Kane energy is 1 eV or more lies 1.65 eV higher.", "Direct absorption that is under 1 per μm, but can still matter in a thick piece, begins at the least direct gap of 7.43 eV.", "Some polarisation reaches 1 per μm at 8.74 eV, and at 8.82 eV all of them do, a spread of 0.08 eV. By axis, it is first reached at 8.74 eV across c and 8.82 eV along c.", "Up to 14 eV, the mean ε₂, smoothed, has a peak of 3.7 at 11.5 eV."]}, "run_times": {"this_property": ["HSE06 single point with band energies (24 atoms, 18 k-points, bands at 1 k-point): 42 s on 16 vCPUs (AMD EPYC).", "r²SCAN single point with independent-particle optics, 2 runs (24 atoms, 4×4×4 k-mesh): 29 s (1 k-point for the optics, 61 empty bands) and 8.7 min (83 empty bands) on 4 vCPUs (Intel Xeon).", "Together these used 48 vCPU-minutes."]}}